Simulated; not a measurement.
{"what": "The least recoil energy that knocks MoCl off a surface, as in sputtering and in the ion step of plasma atomic layer etching", "surface": "bare Mo(110), then modified (added Cl: 1 in the cell, or 1.2 per nm²)", "kick": "It's given to the group MoCl, led by its Mo, with ligands that it shared with its neighbours, along the outward normal. All its atoms get the same velocity, whereas a real collision usually hits one. Of a recoil of the Mo alone, only 73% would be the motion of the group as a whole, so its threshold could be quite different.", "series": "Other records change the material, its ending, the modifier, its coverage, the kicked atoms or the angle.", "method": "Born–Oppenheimer molecular dynamics in plane-wave PAW DFT, with r²SCAN in VASP, a cutoff of 400 eV and no dipole correction. It has a shifted 2×2 mesh, Gaussian smearing of 0.2 eV, whose free energy it follows, and the PAW files Cl and Mo.", "search": "The kicked atoms are given one common velocity, and the rest start still, at 0 K. Velocity Verlet moves them on VASP's forces, with no thermostat and a time step that keeps each move under about 0.1 Å. As bonds stretch, the electrons are solved again from spin-polarised starts, and a lower state is taken. A trial near the threshold then goes back to about where that state became the lower. The energy that it still gains is added to the outward motion of the kicked atoms and their ligands. A trial ends once the leading atom has turned back, or has come clear, with whatever it carries, by 2.5 Å more than the covalent radii's sum and at least 4 Å, or by 0.8 Å less once it's over the whole slab and pulled by under 0.2 eV/Å. One that does neither in 1.6 ps or 700 steps, or that nears the slab's next image, counts as not leaving. One that is clear counts as leaving if it has energy to spare. That is its kinetic energy along the normal, less the binding that remains and the numerical drift of the total energy, of which a hot molecule, or one with atoms that weren't kicked, is charged only its rise's share. The binding comes from the slab and the fragment calculated apart, each neutral and as it stands. Kicks are tried until one that takes it off and one that doesn't lie within 6%. That assumes that a stronger kick never does less, which can fail where the atom runs into others or can take them with it. Where that seemed likely, a weaker kick was tried too.", "limits": "This is one site and one direction, and counts only the first flight. What leaves is taken to be neutral, and the electrons stay in their lowest state that was found. Their total spin is free to change, which a real flight may be too quick for, and would then cost more. There are no vibrations, which would spread the threshold, and no spin–orbit coupling, which would lower it for a heavy open-shell atom. It isn't the ion energy at which sputtering begins, since an ion passes on only part of its energy, and that has to be turned outwards.", "check_against_measurements": "Three thresholds in r²SCAN were checked against electron-beam damage. A threshold's largest part is the energy to free an atom, which was checked by 24 elements' cohesive energies, without zero-point or spin–orbit terms. In r²SCAN those are a mean of 0.36 eV (6%) off, and the differences between elements 0.51 eV (25%), of which 94% have the right sign. The three thresholds meet the marks that were set beforehand, but those differences miss theirs, of 20%, so a comparison between elemental solids is rough. Mo's own cohesive energy is 5.70 eV, 16.5% under the measured one (Kittel, 2005). Its bonds to other elements weren't checked.", "slab": "Mo₆₀Cl, over 84 Å². The slab was cut from the bulk crystal, with 5 atomic layers. The lowest 2 are held at the bulk's places. The modified layer is the lowest, in r²SCAN+rVV10 in our DFT code, of those that learned potentials proposed after 6,146 trial structures. A plasma leaves a layer that is less ordered, and often thicker. Its lattice is r²SCAN+rVV10's, from our DFT code. Its free atoms were relaxed in r²SCAN in VASP, to a largest force of 0.03 eV/Å.", "threshold_in_r²SCAN": {"eV": 8.85, "between_eV": [8.609, 9.083], "found": "as the middle of those two kicks, to within 2.7%", "the_Mo_leaves_just_above_it_as": "MoCl", "ratio_to_the_frozen_removal_energy": 1.07}, "the_kicked_atoms": {"about": "In r²SCAN, before the kick. Bonds are judged by distance, up to 1.25 times the covalent radii's sum, but none is counted between a compound's cations, and only one for an H on a non-metal. Bader's charges scatter by about 0.1 e between like atoms.", "kicked_mass_Da": 131.4, "depth_of_the_Mo_under_the_highest_atom_Å": 1.92, "bonds_to_the_rest_Å": {"Mo–Mo": [2.65, 2.65, 2.66, 2.66, 2.81, 2.83, 3.05, 3.14, 3.15, 3.16], "Cl–Mo": [2.59, 2.6]}, "bonds_within_the_group_Å": {"Mo–Cl": [2.5]}, "Bader_charges_e": {"the_kicked_Mo": 0.13, "the_whole_group": -0.48, "mean_of_the_atoms_that_hold_it": {"Mo": 0.02}}}, "frozen_removal_energy": {"about": "The energy to take the kicked atoms far away with every atom frozen, theirs and the slab's, as single points on the r²SCAN structure. The slab and the free atoms are each neutral, and each the lowest that a few starting spins led to. The other methods start from r²SCAN's electronic states, and only rVV10 has long-range dispersion. Nothing relaxes, so it's more than a desorption energy.", "eV": {"r²SCAN": 8.23, "r²SCAN+rVV10": 8.77, "PBEsol": 9.79, "RPBE": 7.45}, "the_methods": "agree that it costs energy", "spread_eV": 2.35, "spread_%_of_r²SCAN's": 28.5, "moments_in_r²SCAN_μB": {"free MoCl": 5, "the slab that is left": 0.01}}, "trials_in_r²SCAN": [{"kick_eV": 8.609, "outcome": "the Mo turned back", "after_fs": 438, "steps_calculated": 113, "highest_rise_of_the_group's_centre_Å": 4.0, "gained_by_changes_of_spin_state_eV": 0.03, "drift_of_the_total_energy_%_of_the_kick": -0.2}, {"kick_eV": 9.083, "outcome": "MoCl leaves", "after_fs": 290, "steps_calculated": 83, "highest_rise_of_the_group's_centre_Å": 4.6, "kinetic_energy_along_the_normal_eV": 0.24, "binding_that_remains_eV": 0.14, "spare_eV": 0.1, "gained_by_changes_of_spin_state_eV": 0.02, "drift_of_the_total_energy_%_of_the_kick": 0.0}, {"kick_eV": 9.583, "outcome": "MoCl leaves", "after_fs": 243, "steps_calculated": 74, "highest_rise_of_the_group's_centre_Å": 4.72, "kinetic_energy_along_the_normal_eV": 0.7, "binding_that_remains_eV": 0.12, "spare_eV": 0.56, "gained_by_changes_of_spin_state_eV": 0.02, "drift_of_the_total_energy_%_of_the_kick": 0.1}, {"kick_eV": 11.82, "outcome": "MoCl leaves", "after_fs": 176, "steps_calculated": 65, "highest_rise_of_the_group's_centre_Å": 4.97, "kinetic_energy_along_the_normal_eV": 2.97, "binding_that_remains_eV": 0.1, "spare_eV": 2.85, "gained_by_changes_of_spin_state_eV": 0.04, "drift_of_the_total_energy_%_of_the_kick": 0.2}], "the_slowest_flight_that_left": {"about": "In r²SCAN, after the kick of 9.083 eV. The rise, the kinetic energy and the pull are along the normal, for the centre of mass of the kicked atoms with any ligands that hung on them, less any that have broken away. Their moment is that within the PAW spheres, which hold only part of it.", "columns": ["fs", "rise_Å", "kinetic_energy_eV", "the_cell's_potential_energy_eV", "pull_back_eV_per_Å", "moment_μB"], "rows": [[15.28, 0.55, 7.99, 1.09, 3.01, 0.0], [31.53, 1.07, 6.38, 2.59, 3.08, 1.3], [46.52, 1.51, 5.06, 3.74, 2.76, 2.38], [66.53, 2.02, 3.87, 4.84, 2.25, 3.14], [90.99, 2.55, 2.68, 5.85, 2.15, 3.52], [116.7, 3.01, 1.75, 6.86, 1.87, 3.77], [155.69, 3.54, 0.9, 7.43, 1.26, 3.87], [204.81, 4.01, 0.46, 7.74, 0.64, 3.99], [276.26, 4.52, 0.26, 8.16, 0.22, 3.97]], "hardest_pull_eV_per_Å": 3.17, "at_a_rise_of_Å": 0.9, "as_MoCl_comes_clear": {"angle_from_the_normal_deg": 14, "kinetic_energy_of_its_sideways_motion_eV": 0.01, "kinetic_energy_of_its_rotation_and_vibration_eV": 0.47, "kinetic_energy_of_the_slab_eV": 0.27, "largest_move_of_an_atom_of_the_slab_Å": 0.21}}, "tests_of_the_method": {"The frozen removal energy in r²SCAN on a shifted 4×4 mesh": {"eV": 8.26, "difference_eV": 0.03, "difference_%": 0.4}}, "structure": {"about": "In Å, with atoms counted from 0.", "cell": [[10.428, 0.0, 0.0], [-3.792, 8.044, 0.0], [0.0, 0.0, 24.8]], "symbols": ["Mo", "Mo", "Mo", "Mo", "Mo", "Mo", "Mo", "Mo", "Mo", "Mo", "Mo", "Mo", "Mo", "Mo", "Mo", "Mo", "Mo", "Mo", "Mo", "Mo", "Mo", "Mo", "Mo", "Mo", "Mo", "Mo", "Mo", "Mo", "Mo", "Mo", "Mo", "Mo", "Mo", "Mo", "Mo", "Mo", "Mo", "Mo", "Mo", "Mo", "Mo", "Mo", "Mo", "Mo", "Mo", "Mo", "Mo", "Mo", "Mo", "Mo", "Mo", "Mo", "Mo", "Mo", "Mo", "Mo", "Mo", "Mo", "Mo", "Mo", "Cl"], "positions": [[-0.474, 4.692, 2.0], [0.0, 7.373, 2.0], [1.422, 0.67, 2.0], [1.896, 3.352, 2.0], [2.37, 6.033, 2.0], [4.266, 2.011, 2.0], [4.74, 4.692, 2.0], [5.214, 7.373, 2.0], [6.636, 0.67, 2.0], [7.11, 3.352, 2.0], [-2.844, 6.033, 2.0], [-0.948, 2.011, 2.0], [0.948, 5.362, 4.223], [5.214, 0.0, 4.223], [2.844, 1.341, 4.223], [3.318, 4.022, 4.223], [3.792, 6.703, 4.223], [5.688, 2.681, 4.223], [6.162, 5.362, 4.223], [0.0, 0.0, 4.223], [8.058, 1.341, 4.223], [-1.896, 4.022, 4.223], [-1.422, 6.703, 4.223], [0.474, 2.681, 4.223], [2.372, 6.032, 6.45], [6.633, 0.674, 6.445], [4.266, 2.01, 6.454], [4.743, 4.687, 6.45], [5.214, 7.372, 6.449], [7.109, 3.35, 6.453], [-2.844, 6.034, 6.446], [1.422, 0.675, 6.447], [-0.948, 2.009, 6.442], [-0.475, 4.694, 6.446], [0.001, 7.374, 6.441], [1.894, 3.354, 6.441], [3.793, 6.701, 8.675], [8.064, 1.346, 8.692], [5.686, 2.682, 8.709], [6.168, 5.353, 8.705], [-0.006, 0.004, 8.681], [-1.876, 4.019, 8.671], [-1.424, 6.703, 8.686], [2.83, 1.324, 8.671], [0.477, 2.686, 8.682], [0.949, 5.368, 8.679], [5.207, 0.0, 8.691], [3.323, 4.015, 8.71], [5.22, 7.367, 10.806], [-0.971, 2.024, 10.807], [7.129, 3.309, 10.836], [-2.838, 6.045, 10.775], [1.433, 0.684, 10.784], [-0.489, 4.692, 10.781], [0.004, 7.389, 10.806], [4.286, 1.978, 10.83], [1.887, 3.352, 10.782], [2.375, 6.021, 10.81], [6.666, 0.598, 10.792], [4.705, 4.761, 10.843], [5.396, 3.311, 12.762]], "held_atoms": [0, 1, 2, 3, 4, 5, 6, 7, 8, 9, 10, 11, 12, 13, 14, 15, 16, 17, 18, 19, 20, 21, 22, 23], "kicked_atoms": [59, 60], "direction_of_the_kick": [0, 0, 1], "moves_of_over_0.2_Å_by_the_end_of_the_trial_at_9.083_eV": {"Mo 48": [0.0, 0.2, -0.05], "Mo 59": [0.49, -1.06, 4.77], "Cl 60": [-1.02, 2.1, 4.14]}}, "run_times": ["r²SCAN relaxation in VASP (61 atoms): 1,050 s on 32 vCPUs (AMD EPYC).", "single point in VASP (r²SCAN), 7 runs (59 to 61 atoms): 256 to 1,138 s each on 32 vCPUs (AMD EPYC, Intel Xeon).", "single points of a free atom or molecule in VASP, in several spin states (r²SCAN), 4 runs (2 atoms): 299 to 449 s each on 16 vCPUs (AMD EPYC).", "a leg of a r²SCAN trajectory in VASP, 13 runs (61 atoms): 1,543 to 9,162 s each on 32 vCPUs (AMD EPYC).", "single points in VASP (r²SCAN, r²SCAN+rVV10, PBEsol, RPBE), 2 runs (59 to 61 atoms): 383 to 432 s each on 32 vCPUs (AMD EPYC).", "single points of a free atom or molecule in VASP, in several spin states (r²SCAN, r²SCAN+rVV10, PBEsol, RPBE) (2 atoms): 479 s on 16 vCPUs (AMD EPYC).", "r²SCAN single point in VASP, with Bader's charges by critic2 (61 atoms): 292 s on 32 vCPUs (AMD EPYC)."]}